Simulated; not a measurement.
{"what": "the W 4f XPS line, atom by atom", "series": ["the W 4f line in this stack, by the atom's bonds and depth, with typical atoms of the commonest and the most unlike bondings", "the W 4f line of W in each bonding at an interface, from that of the W electrode there, by the stack"], "stack": "monoclinic HfO₂(010) between W(110) electrodes with 5.6 more O per nm²", "model": "The clean cell has 255 atoms and an area of 107 Å², with sides of 10.6 and 10.2 Å. It repeats the electrode and the oxide with no vacuum, so it's a shorted capacitor with two interfaces, whose outer planes of metal are 21.5 Å apart. The electrode is 5 atomic planes of bcc W(110). It's strained by +1.9% and −1.6% in the plane, to fit the oxide, which has r²SCAN's lattice. The oxide has 6 O atoms beyond its formula for each interface. From interface 1 to 2, its planes of 8 cations have 14, 16, 16, 16, 16, 16, 16 and 14 O atoms before, between and after them. The learned potential PET-MAD annealed its faces from 2200 K, with springs that kept the electrode whole and the layers from mixing. r²SCAN took the lowest of 3 such stacks, tried 28 local disturbances on it (none of the last round lowered it by over 0.06 eV), and relaxed its atoms and period. It is one model, and a real interface has many structures.", "method": "XPS binding energies by ΔSCF in VASP 6.6.1, with plane waves to 420 eV and PAW potentials, in the meta-GGA r²SCAN, the meta-GGA LAK and the GGA PBEsol, each self-consistent. A binding energy is the total energy with one core electron taken from one atom, less the ground state's, with the atoms held. The valence electrons relax about the hole. The hole is spherical and has no spin, and the other core electrons are frozen, so there are no multiplets, spin–orbit splittings, satellites or widths. The structures were relaxed beforehand in our DFT code's r²SCAN. The runs have the one k-point (¼, ¼, 0), 0.2 eV of Gaussian smearing and no spin. The electron goes to the Fermi level, so the cell stays neutral. The hole's periodic images are removed by this study's own model of a Gaussian charge between grounded plates, with the oxide's calculated optical permittivity. The metal's electrons screen the hole, partly on its own atom, whose gain is counted in the bands within about 1 eV of the Fermi level. Holes are made only in the metal and within about 5.5 Å of it, since in so small a cell a further one and its images can pull the oxide's conduction band down to the Fermi level. The PAW files are Hf_sv_GW, O and W_sv_GW. Where mixing didn't settle, a run went on by direct minimisation, and any error from FEXCP is that first try's.", "known_errors": "Against measurements, this study's HSE06 values (r²SCAN's at metals) were off on average by 0.32 eV (28.4%) in 55 shifts of atoms at interfaces or defects (with the right sign in 50 of the 51 of 0.3 eV or more), 0.33 eV (12.1%) in 16 shifts between layers (with the right sign in 16 of the 16 of 0.3 eV or more) and 0.42 eV (42% of a typical shift of 1 eV) in 38 lines counted from another element's or from a metal's Fermi level. Our marks are 25% with nine right signs in ten for each of the first two groups, and 0.5 eV for the third. By those, the first misses. Without GeO₂'s values, whose miss led us to change Ge's PAW file, the first group was 0.29 eV (26.6%) off, and the first misses. 49 more measured values have no calculated one. A measured peak's assignment to a bonding is itself often inferred, and some were measured on another shell, as Ga's and Ge's 3d. Of the shifts in the first two groups, W's 3 were 0.08 eV (22%) off, too small. As a test of the frozen core, HSE06's shifts between gas molecules were set against all-electron ΔSCF in PySCF: W 4f was, in one shift, 0.20 eV (5%) too large. The oxide's binding energies include this model's interface dipole, and are probably too high: against 18 measurements, such stacks' barriers for electrons in our DFT code's HSE06 were 0.8 eV off on average (25%) with oxidised interfaces and 1.3 eV (42%) with stoichiometric ones, mostly too low. In r²SCAN, in two stacks on Ru, a 4 × 4 mesh of k-points lowered the metal's line by 0.12 to 0.13 eV, which can be most of a metal atom's shift, and six of the oxide's by up to 0.06 eV (6% of a shift of 1 eV). In four stacks, twice the area moved eight of the oxide's lines by −0.07 to +0.12 eV. It raised most those whose hole draws part of an electron into the oxide, as happens where the barrier is low. ", "conventions": "A shift is positive where the binding energy is higher, and counts from a layer's mean line in the clean stack: W 4f from that of the electrode. A mean line is that of the layer's regular inner atoms, with their mean initial state and the mean screening of up to three of them. In the oxide they are those 3 to 5.5 Å from the metal, which screens them more than it would a thick film, and so unevenly that this zero is uncertain by a few tenths of an eV. A shift's initial-state part is that of the core's Kohn–Sham level in the ground state, and its final-state part is the rest, which comes from how the hole is screened. Each binding energy is calculated as a difference from the same line in a gas, and put on an absolute scale by the measured W 4f₇/₂ at 37.92 eV in W(CO)₆ (as given in Chen, Lawrence Berkeley Laboratory preprint LBL-11443, 1980). A shift uses no measured value. Bader charges are our DFT code's, in r²SCAN, without the hole. Atoms keep their numbers in the clean stack. A depth counts from the plane that divides two layers, which an interface's own atoms can lie on either side of.", "mean_lines": [{"line": "W 4f", "layer": "electrode", "inner_atoms": 15, "of_which_a_hole_counts_in_the_mean": 1, "shift_eV": "the zero", "W 4f₇/₂ binding energy from the Fermi level, eV": {"r²SCAN": 31.09, "LAK": 31.16, "PBEsol": 31.14}, "standard_deviation_of_their_initial_state_shifts_in_PBEsol_eV": 0.03}], "atoms_with_a_hole": [{"atom": "W33", "place": "4.4 Å into the electrode from the electrode's outer plane at interface 1", "bonds_angstrom": {"W42": 2.691, "W32": 2.71, "W29": 2.713, "W59": 2.722, "W21": 2.739, "W51": 2.773, "W36": 2.781, "W45": 2.811, "W60": 3.141, "W30": 3.141, "W37": 3.155, "W20": 3.157, "W50": 3.169, "W44": 3.183}, "bader_charge": 0.03, "W 4f shift, eV": {"r²SCAN": 0.0, "LAK": 0.0, "PBEsol": 0.0}, "parts_of_PBEsol's_shift_eV": {"initial_state": 0.0, "final_state": 0.0}, "W 4f₇/₂ binding energy from the Fermi level, eV": {"r²SCAN": 31.09, "LAK": 31.15, "PBEsol": 31.14}}, {"atom": "W70", "place": "in the electrode's outer plane at interface 1", "bonds_angstrom": {"O78": 2.049, "W71": 2.643, "W66": 2.685, "W57": 2.688, "W53": 2.703, "W69": 2.817, "W74": 2.831, "W75": 3.081, "W54": 3.099, "W65": 3.143, "W56": 3.144}, "bader_charge": 0.3, "W 4f shift, eV": {"r²SCAN": -0.15, "LAK": -0.16, "PBEsol": -0.12}, "parts_of_PBEsol's_shift_eV": {"initial_state": -0.01, "final_state": -0.11}, "W 4f₇/₂ binding energy from the Fermi level, eV": {"r²SCAN": 30.95, "LAK": 30.99, "PBEsol": 31.02}}, {"atom": "W66", "place": "in the electrode's outer plane at interface 1", "bonds_angstrom": {"O244": 2.127, "O249": 2.194, "W65": 2.637, "W70": 2.685, "W67": 2.687, "W54": 2.72, "W50": 2.757, "W63": 2.915, "W53": 3.112, "W51": 3.178, "W71": 3.18, "W62": 3.247}, "bader_charge": 0.43, "W 4f shift, eV": {"r²SCAN": 0.14, "LAK": 0.13, "PBEsol": 0.15}, "parts_of_PBEsol's_shift_eV": {"initial_state": 0.31, "final_state": -0.16}, "W 4f₇/₂ binding energy from the Fermi level, eV": {"r²SCAN": 31.23, "LAK": 31.28, "PBEsol": 31.29}}, {"atom": "W69", "place": "in the electrode's outer plane at interface 1", "bonds_angstrom": {"O245": 2.127, "O76": 2.175, "W73": 2.631, "W68": 2.784, "W52": 2.807, "W70": 2.817, "W56": 2.826, "W55": 3.163, "W74": 3.18, "W53": 3.245}, "bader_charge": 0.62, "W 4f shift, eV": {"r²SCAN": 0.47, "LAK": 0.48, "PBEsol": 0.44}, "parts_of_PBEsol's_shift_eV": {"initial_state": 0.62, "final_state": -0.18}, "W 4f₇/₂ binding energy from the Fermi level, eV": {"r²SCAN": 31.56, "LAK": 31.64, "PBEsol": 31.58}}, {"atom": "W5", "place": "in the electrode's outer plane at interface 2", "bonds_angstrom": {"O238": 2.111, "O252": 2.148, "O254": 2.455, "W6": 2.654, "W4": 2.716, "W19": 2.773, "W23": 2.777, "W2": 2.849, "W20": 3.194, "W22": 3.229}, "bader_charge": 0.68, "W 4f shift, eV": {"r²SCAN": 0.58, "LAK": 0.58, "PBEsol": 0.56}, "parts_of_PBEsol's_shift_eV": {"initial_state": 0.77, "final_state": -0.21}, "W 4f₇/₂ binding energy from the Fermi level, eV": {"r²SCAN": 31.68, "LAK": 31.74, "PBEsol": 31.7}}, {"atom": "W1", "place": "in the electrode's outer plane at interface 2", "bonds_angstrom": {"O250": 2.111, "O253": 2.18, "W7": 2.643, "W16": 2.679, "W19": 2.787, "W4": 2.806, "W12": 3.097, "W18": 3.125, "W17": 3.232}, "bader_charge": 0.62, "W 4f shift, eV": {"r²SCAN": 0.22, "LAK": 0.2, "PBEsol": 0.22}, "parts_of_PBEsol's_shift_eV": {"initial_state": 0.4, "final_state": -0.18}, "W 4f₇/₂ binding energy from the Fermi level, eV": {"r²SCAN": 31.31, "LAK": 31.36, "PBEsol": 31.36}}, {"atom": "W9", "place": "in the electrode's outer plane at interface 2", "bonds_angstrom": {"O254": 2.061, "O251": 2.428, "W26": 2.6, "W8": 2.649, "W13": 2.668, "W22": 2.676, "W25": 3.059, "W14": 3.1, "W23": 3.163, "W4": 3.268}, "bader_charge": 0.41, "W 4f shift, eV": {"r²SCAN": -0.04, "LAK": -0.06, "PBEsol": -0.02}, "parts_of_PBEsol's_shift_eV": {"initial_state": 0.11, "final_state": -0.13}, "W 4f₇/₂ binding energy from the Fermi level, eV": {"r²SCAN": 31.06, "LAK": 31.09, "PBEsol": 31.12}}, {"atom": "W2", "place": "in the electrode's outer plane at interface 2", "bonds_angstrom": {"O250": 2.12, "W17": 2.57, "W3": 2.69, "W20": 2.71, "W14": 2.766, "W5": 2.849, "W29": 3.066, "W19": 3.088, "W6": 3.189}, "bader_charge": 0.1, "W 4f shift, eV": {"r²SCAN": -0.22, "LAK": -0.25, "PBEsol": -0.19}, "parts_of_PBEsol's_shift_eV": {"initial_state": -0.08, "final_state": -0.11}, "W 4f₇/₂ binding energy from the Fermi level, eV": {"r²SCAN": 30.87, "LAK": 30.91, "PBEsol": 30.95}}], "agreement_of_the_functionals_on_those_shifts": {"margin": 0.1, "all methods": {"on_each_atom's_sign": {"agree": 6, "disagree": 0, "too_close_to_tell": 2}, "on_each_pair's_order": {"agree": 23, "disagree": 0, "too_close_to_tell": 5}}, "LAK against r²SCAN": {"on_each_atom's_sign": {"agree": 6, "disagree": 0, "too_close_to_tell": 2}, "on_each_pair's_order": {"agree": 23, "disagree": 0, "too_close_to_tell": 5}, "mean_difference": -0.01, "mean_absolute_difference_as_percent_of_the_mean_size": 5.5, "mean_absolute_difference_in_changes_between_atoms_as_percent_of_their_mean_size": 4.6}, "PBEsol against r²SCAN": {"on_each_atom's_sign": {"agree": 6, "disagree": 0, "too_close_to_tell": 2}, "on_each_pair's_order": {"agree": 24, "disagree": 0, "too_close_to_tell": 4}, "mean_difference": 0.005, "mean_absolute_difference_as_percent_of_the_mean_size": 7.7, "mean_absolute_difference_in_changes_between_atoms_as_percent_of_their_mean_size": 7.7}}, "PBEsol's initial-state shifts of all the W atoms, with no hole": [{"layer": "electrode", "bonded_to": "seven W and three O", "atoms": 3, "mean_eV": 0.71, "range_eV": [0.63, 0.77]}, {"layer": "electrode", "bonded_to": "eight W and three O", "atoms": 1, "mean_eV": 0.73}, {"layer": "electrode", "bonded_to": "seven W and two O", "atoms": 1, "mean_eV": 0.4}, {"layer": "electrode", "bonded_to": "eight W and two O", "atoms": 7, "mean_eV": 0.34, "range_eV": [0.1, 0.62]}, {"layer": "electrode", "bonded_to": "nine W and two O", "atoms": 5, "mean_eV": 0.35, "range_eV": [0.28, 0.46]}, {"layer": "electrode", "bonded_to": "ten W and two O", "atoms": 3, "mean_eV": 0.32, "range_eV": [0.24, 0.41]}, {"layer": "electrode", "bonded_to": "eight W and one O", "atoms": 1, "mean_eV": -0.08}, {"layer": "electrode", "bonded_to": "nine W and one O", "atoms": 1, "mean_eV": 0.06}, {"layer": "electrode", "bonded_to": "ten W and one O", "atoms": 8, "mean_eV": 0.14, "range_eV": [-0.01, 0.36]}, {"layer": "electrode", "bonded_to": "14 W", "atoms": 45, "mean_eV": -0.02, "range_eV": [-0.13, 0.06]}], "median minutes for one hole on 32 CPUs, with each functional starting from the last one's orbitals": {"PBEsol": 13.9, "r²SCAN": 22.4, "LAK": 20.6}, "run_times": ["single points of the ground state in VASP, in PBEsol, then r²SCAN, then LAK (255 atoms): 2,667 s on 32 vCPUs (AMD EPYC).", "single points with a core hole in VASP, in PBEsol, then r²SCAN, then LAK, 8 runs (255 atoms): 1,901 to 6,067 s each on 32 vCPUs (AMD EPYC, Intel Xeon)."]}